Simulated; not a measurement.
{"formula": "CuPS3", "space_group": "C2/m", "property": "elastic stiffness", "method": {"name": "r²SCAN, from the stresses under strains of about 1% with the atoms relaxed, at 0 K", "program": "dft", "known_error": "In our tests of r²SCAN on semiconductors and insulators without moments, the bulk modulus was typically 6% from the measured one (167 crystals), and the shear modulus 4%, mostly too high (57)."}, "notes": ["The constants are the independent ones, in Voigt's notation, with x along a and y in the plane of a and b.", "The remaining notes are on the crystal's structure and ground state.", "r²SCAN puts Cu's and Ag's filled d levels too high, so such a compound's gap is typically 0.6 to 1.1 eV too narrow, and can close."], "values": {"bulk_modulus_GPa": null, "shear_modulus_GPa": null, "young_modulus_GPa": null, "poisson_ratio": null, "elastically_stable": false, "elastic_constants_GPa": {"C11": 52.2, "C12": 19.4, "C13": 11.1, "C22": 48.1, "C23": 5.8, "C33": 24.3, "C44": -7.9, "C55": 26.9, "C66": 21.9, "C15": -5.9, "C25": 0.1, "C35": 7.2, "C46": -4.1}, "density_g_per_cm3": 2.95}, "structure": {"cell": {"a": 10.544, "b": 6.463, "c": 7.76, "beta": 125.71}, "sites": [["Cu", "4g", 0, 0.2512, 0], ["P", "4i", 0.3574, 0, 0.2883], ["S", "4h", 0, 0.2598, 0.5], ["S", "4i", 0.1534, 0, 0.2556], ["S", "4i", 0.3476, 0, 0.0188]], "relaxed_in": "r²SCAN", "starting_structure": "a calculated one from the Alexandria database"}, "ground_state": {"method": "r²SCAN", "program": "dft", "energy_above_hull_meV_per_atom": 65, "magnetic_order": "none"}, "notes_on_the_results": {"notes": ["The crystal is mechanically unstable, and has no moduli: a strain in the proportions ε₄ = 1, ε₆ = 0.1 lowers its energy.", "The remaining notes are on the crystal's structure and ground state.", "The crystal lies 65 meV per atom above another structure of this formula, one from the Materials Project in space group P4_2/mnm."]}, "run_times": {"this_property": ["r²SCAN relaxation in a fixed cell for the elastic constants, 9 runs (10 atoms, 240 k-points): from 8 s (3 steps) to 51 s (6 steps) on 16 vCPUs, summing to 3.9 min.", "r²SCAN single point for the elastic constants (10 atoms, 240 k-points): 16 s on 4 vCPUs (Intel Xeon).", "Together these used 64 vCPU-minutes."]}}